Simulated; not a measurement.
{"formula": "BaTiO3", "space_group": "Pm-3m", "property": "the elastic constants, and the bulk, shear and Young's moduli, in a hybrid", "method": {"name": "small strains in a hybrid, starting from the crystal as relaxed in r²SCANh", "program": "dft", "run_in": "r²SCANh", "as_run": ["The DFT code strained the relaxed crystal in r²SCANh. Its stresses are corrected for a coarse k-mesh by runs of r²SCAN."], "in_general": "The crystal is strained slightly along each independent direction, in the hybrid that relaxed it and its own magnetic order. Each cell's atoms are relaxed on a coarse k-mesh, and r²SCAN's change of stress on a fine one corrects for that, except in a magnetic or correlated insulator, or where a strain nearly closes r²SCAN's gap. The moduli are Hill's means at 0 K. The DFT code relaxes the crystal and each strained cell's atoms, and gives the stresses. Our own scripts combine them and fit the constants."}, "notes": ["The DFT code strained the relaxed crystal in r²SCANh. Its stresses are corrected for a coarse k-mesh by runs of r²SCAN."], "structure": {"cell": {"a": 3.982}, "sites": [["Ba", "1a", 0, 0, 0], ["Ti", "1b", 0.5, 0.5, 0.5], ["O", "3c", 0, 0.5, 0.5]], "relaxed_in": "r²SCANh", "starting_structure": "a calculated one from the Materials Project"}, "values": {"bulk_modulus_in_GPa": 188, "shear_modulus_in_GPa": 123, "Young's_modulus_in_GPa": 304}, "notes_on_the_results": {"notes": ["Elastic constants in GPa (atoms relaxed under strains of about 1%): C₁₁ = 326, C₁₂ = 119, C₄₄ = 139.", "A polycrystal, by Hill's mean: bulk modulus 188 GPa, shear modulus 123 GPa, Young's modulus 304 GPa, Poisson's ratio 0.23.", "Held at the hybrid's lattice and not its own, and with its atoms relaxed, r²SCAN gives a bulk modulus of 188 GPa and a shear modulus of 122 GPa."]}, "run_times": {"this_calculation": ["r²SCAN relaxation in a fixed cell for the elastic constants, 3 runs (5 atoms, 250 k-points, 1 step): 3 to 5 s each on 4 vCPUs (Intel Xeon), summing to 12 s.", "r²SCANh relaxation in a fixed cell for the elastic constants, 2 runs (5 atoms, 5×5×5 k-mesh, 1 step): 14 s each on 16 vCPUs (AMD EPYC).", "r²SCAN single point for the elastic constants, 4 runs (5 atoms): from 2 s (5×5×5 k-mesh) to 3 s (250 k-points) on 4 vCPUs (Intel Xeon), summing to 10 s.", "Together these used 8.9 vCPU-minutes."]}}